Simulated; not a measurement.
{"formula": "AlBr3", "space_group": "P2_1/c", "property": "relaxed structure and ground state", "method": {"name": "SCAN", "program": "VASP 6.6.1", "in_general": "The crystal is relaxed with density functional theory in VASP, a plane-wave PAW code, using SCAN, a meta-GGA functional, with spin. DFT starts from a learned potential's guess (PET-MAD or PET-OMat) where that lies near the starting structure, and from the starting structure too where the guess goes far. A few collinear magnetic orders are tried wherever a moment survives, and the relaxation keeps the starting symmetry unless such an order lowers it. All this is at 0 K, for perfectly ordered crystals, without zero-point energy, spin–orbit coupling, a Hubbard U or long-range dispersion forces. VASP gives the energies, forces and stresses, and our own optimiser moves the atoms and the cell, with the stress corrected for the finite cutoff."}, "values": {"volume_Å3_per_atom": 34.25, "density_g_per_cm3": 3.23, "formation_energy_eV_per_atom": -1.23, "band_gap_eV": 4.68, "least_direct_gap_eV": 4.68, "magnetic_order": "none"}, "structure": {"cell": {"a": 7.528, "b": 7.109, "c": 10.317, "beta": 96.97}, "sites": [["Al", "4e", 0.1983, 0.0923, 0.0504], ["Br", "4e", 0.0796, 0.5691, 0.3527], ["Br", "4e", 0.2503, 0.1059, 0.5081], ["Br", "4e", 0.4051, 0.5843, 0.668]], "relaxed_in": "SCAN", "starting_structure": "a measured one from the Crystallography Open Database", "before_relaxation": {"space_group": "P2_1/c", "cell": {"a": 7.525, "b": 7.095, "c": 10.301, "beta": 96.45}, "sites": [["Al", "4e", 0.1975, 0.0918, 0.0508], ["Br", "4e", 0.0815, 0.5686, 0.3537], ["Br", "4e", 0.2499, 0.1075, 0.5096], ["Br", "4e", 0.4007, 0.5847, 0.6676]]}}, "measured": ["Measured at 293 K: a = 7.525 Å, b = 7.095 Å, c = 10.301 Å and β = 96.45° (Acta Chemica Scandinavica, 1997; COD 1557154). The relaxed volume is 0.3% larger. In the measured cell, the relaxed fractional coordinates put every atom within 0.04 Å of its measured place."], "notes_on_the_results": {"notes": ["Relaxed AlBr₃: space group P2_1/c, 16 atoms in the primitive cell, 34.25 Å³ per atom, 3.23 g/cm³", "Neighbours: Al has 4 Br at 2.23 to 2.43 Å [AlBr₄ tetrahedron, angles 94 to 121°]. Br1 has 2 Al at 2.42 and 2.43 Å (86° apart). Br2 has 1 Al at 2.23 Å. Br3 has 1 Al at 2.24 Å. The shortest Al–Al distance is 3.31 Å.", "The strongest bonds, judged by their lengths, form separate Al₂Br₆ groups, and the shortest contact between those is Al–Br at 3.95 Å.", "Formation energy: −1.230 eV per atom, from fcc Al (space group Fm-3m) and solid Br₂ (space group Cmce).", "Magnetism: no moments survive from a start with parallel spins.", "Band gap (SCAN): 4.68 eV, direct, at Γ."]}, "run_times": {"this_calculation": ["VASP, SCAN single point (16 atoms, 12 k-points, spin-polarised, light settings): 5.5 min on 4 vCPUs (AMD EPYC).", "The learned potential PET-OMat, finite-difference Hessian to precondition DFT's relaxation, 2 runs (16 atoms): 8 to 10 s each on 4 vCPUs.", "VASP, SCAN relaxation, 2 runs (16 atoms): 6.1 min (12 k-points, 5 steps) and 6.5 min (48 k-points, 3 steps) on 16 vCPUs (Intel Xeon).", "VASP, SCAN single point with band energies (16 atoms, 18 k-points, bands at 60 k-points): 5.6 min on 16 vCPUs (AMD EPYC).", "Together these used 5.2 vCPU-hours."]}}